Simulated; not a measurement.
{"series": "CoI* → Co* + I*, on the clean faces of conductors", "what_changes": "the face", "about": "These values are gathered from the members' own records, and the series may have further members that aren't given here. A pair of members is compared in the methods that have both. The methods disagree on it if two put it in opposite orders, each by more than any stated margin, and it's otherwise too close to tell if one is within that margin. Signs are counted likewise. A percentage is null where the mean size is within the margin. Agreement between methods doesn't show that they're right.", "quantities": [{"quantity": "the reaction's energy, in eV", "methods_and_checks": ["Plane-wave PAW DFT. rev-vdW-DF2 made the structures and vibrations, from starts that learned potentials proposed, and r²SCAN+rVV10, optB88-vdW and RPBE are single points on those structures. optB88-vdW is close kin to rev-vdW-DF2, so their agreement shows little, and RPBE has no dispersion, so it binds large fragments too weakly. A star marks what is adsorbed. Each fragment is alone in its cell on a clean face, where a film that grows is crowded and rough. Energies are electronic, with no zero-point energy unless they say so. Against 9 binding energies of H, O and small molecules on Ru, Rh and Ir, derived from measurements, the mean absolute error was 0.33 eV (29% of the mean size) in rev-vdW-DF2, 0.49 (43%) in r²SCAN+rVV10, 0.33 (29%) in optB88-vdW and 0.29 (25%) in RPBE. In rev-vdW-DF2, all of them were too strong. RPBE's error is mostly that of NH₃ and two alkanes, which it binds too weakly or not at all. In rev-vdW-DF2, 7 differences between them of over 0.2 eV (0.61 on average) were 25% off, and 100% had the right sign. So rev-vdW-DF2 missed our pass mark (0.2 eV and 25%, with differences under 50% off and 85% right in sign). Trends between faces are barely tested. No measured case had a halogen, a precursor or a large ligand, or was on Mo or a compound. In all 26 whole reactions that were checked against tabulated enthalpies (of metal halides, carbonyls and RuO₄), all four methods put the way from the gaseous precursor to the film too far uphill, by a mean 1.6 to 1.9 eV a molecule (47% to 57% of the mean size). Their spread doesn't show this error, and how it's shared among the steps is unknown."], "members": [{"member": "Co(0001)", "rev-vdW-DF2": -0.12, "r²SCAN+rVV10": -0.1, "optB88-vdW": -0.12}, {"member": "CoAl(110)", "note": "CoI* has a moment, but r²SCAN+rVV10 would make the whole slab a magnet. So that method ran without spin, and its energy includes rev-vdW-DF2's change with spin, of -0.58 eV. CoI* had the program's warning on its electronic state: unconfirmed state. Co* has a moment, but r²SCAN+rVV10 would make the whole slab a magnet. So that method ran without spin, and its energy includes rev-vdW-DF2's change with spin, of -0.68 eV. Co* has a moment in RPBE that differs from rev-vdW-DF2's by over 2 μB, so that energy may include the slab's own magnetism. Co* had the program's warning on its electronic state: unconfirmed state.", "rev-vdW-DF2": -0.26, "optB88-vdW": -0.25, "RPBE": -0.31}, {"member": "CoSi(100)", "note": "CoI* has a moment, but r²SCAN+rVV10 would make the whole slab a magnet. So that method ran without spin, and its energy includes rev-vdW-DF2's change with spin, of -0.08 eV. Co* has a moment, but r²SCAN+rVV10 would make the whole slab a magnet. So that method ran without spin, and its energy includes rev-vdW-DF2's change with spin, of -0.08 eV.", "rev-vdW-DF2": 0.77, "r²SCAN+rVV10": 0.88, "optB88-vdW": 0.76, "RPBE": 0.72}, {"member": "CoSi₂(110)", "rev-vdW-DF2": -0.2, "r²SCAN+rVV10": -0.27, "RPBE": -0.2}, {"member": "CoSi₂(111)", "rev-vdW-DF2": -0.05, "r²SCAN+rVV10": -0.35, "optB88-vdW": -0.01, "RPBE": 0.0}]}, {"quantity": "the barrier, as the rise from the reactants to the highest of them, the top and the products, in eV", "methods_and_checks": ["Plane-wave PAW DFT. rev-vdW-DF2 made the structures and vibrations, from starts that learned potentials proposed, and r²SCAN+rVV10, optB88-vdW and RPBE are single points on those structures. optB88-vdW is close kin to rev-vdW-DF2, so their agreement shows little, and RPBE has no dispersion, so it binds large fragments too weakly. A star marks what is adsorbed. Each fragment is alone in its cell on a clean face, where a film that grows is crowded and rough. Energies are electronic, with no zero-point energy unless they say so. Against 15 barriers of small molecules on Ru, Rh, Ir and NiAl, derived from measurements (three are those of functionals that match molecular beams, one of them RPBE), the mean absolute error was 0.41 eV (46% of the mean size) in rev-vdW-DF2, 0.50 (55%) in r²SCAN+rVV10, 0.35 (39%) in optB88-vdW and 0.16 (18%) in RPBE. On average rev-vdW-DF2 put the 7 from the gas 0.56 eV (77%) too low, the 5 splittings on the surface 0.29 eV (31%) too low and the 3 recombinations 0.28 eV (22%) too high. In rev-vdW-DF2, 29 differences between them of over 0.2 eV (0.87 on average) were 58% off, and 86% had the right sign. So rev-vdW-DF2 missed our pass mark (0.2 eV and 25%, with differences under 50% off and 85% right in sign). RPBE met it. Trends between faces are barely tested. No measured case had a halogen, a precursor or a large ligand, or was on Mo or a silicide. In all 26 whole reactions that were checked against tabulated enthalpies (of metal halides, carbonyls and RuO₄), all four methods put the way from the gaseous precursor to the film too far uphill, by a mean 1.6 to 1.9 eV a molecule (47% to 57% of the mean size). Their spread doesn't show this error, and how it's shared among the steps is unknown."], "members": [{"member": "Co(0001)", "rev-vdW-DF2": 0.07, "r²SCAN+rVV10": 0.15, "optB88-vdW": 0.07, "RPBE": 0.08}, {"member": "CoAl(110)", "note": "On the lowest proposed path DFT found no saddle, and its start relaxed straight to the products. CoI* has a moment, but r²SCAN+rVV10 would make the whole slab a magnet. So that method ran without spin, and its energy includes rev-vdW-DF2's change with spin, of -0.58 eV. CoI* had the program's warning on its electronic state: unconfirmed state. Co* has a moment, but r²SCAN+rVV10 would make the whole slab a magnet. So that method ran without spin, and its energy includes rev-vdW-DF2's change with spin, of -0.68 eV. Co* has a moment in RPBE that differs from rev-vdW-DF2's by over 2 μB, so that energy may include the slab's own magnetism. Co* had the program's warning on its electronic state: unconfirmed state. The top has a moment, but r²SCAN+rVV10 would make the whole slab a magnet. So that method ran without spin, and its energy includes rev-vdW-DF2's change with spin, of -0.70 eV. The top had the program's warning on its electronic state: unconfirmed state. ", "optB88-vdW": 0.12, "RPBE": 0.03}, {"member": "CoSi(100)", "note": "CoI* has a moment, but r²SCAN+rVV10 would make the whole slab a magnet. So that method ran without spin, and its energy includes rev-vdW-DF2's change with spin, of -0.08 eV. Co* has a moment, but r²SCAN+rVV10 would make the whole slab a magnet. So that method ran without spin, and its energy includes rev-vdW-DF2's change with spin, of -0.08 eV. The top has a moment, but r²SCAN+rVV10 would make the whole slab a magnet. So that method ran without spin, and its energy includes rev-vdW-DF2's change with spin, of -0.10 eV.", "rev-vdW-DF2": 0.83, "r²SCAN+rVV10": 0.96, "optB88-vdW": 0.8, "RPBE": 0.78}, {"member": "CoSi₂(110)", "rev-vdW-DF2": 0.27, "r²SCAN+rVV10": 0.36, "optB88-vdW": 0.21, "RPBE": 0.23}, {"member": "CoSi₂(111)", "rev-vdW-DF2": 0.34, "r²SCAN+rVV10": 0.31, "optB88-vdW": 0.33, "RPBE": 0.39}]}]}